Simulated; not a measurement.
{"formula": "SrP2S6", "space_group": "C2/c", "property": "refractive index and optical absorption", "method": {"name": "r²SCAN+rVV10 by independent particles, moved to HSE06's gap, without excitons, local fields, phonons or spin–orbit coupling", "program": "dft", "known_error": "In our tests on 54 crystals with direct gaps over 1.2 eV, it missed the refractive index measured below the gap by 3% on average, while Abbe numbers were about a quarter too high, and absorption near the edge was often only half the measured."}, "notes": ["The onsets share the error of HSE06's gap. In our tests on 150 semiconductors to which it gave 1 to 4 eV, HSE06 missed the measured gap by 0.3 eV on average, and was up to about 1 eV too narrow in ionic ones.", "Coordinates of k are in the reciprocal axes of the conventional cell.", "The remaining notes are on the crystal's structure and ground state.", "The gap in r²SCAN+rVV10 is typically 20 to 30% too narrow, by our tests."], "values": {"refractive_index_at_long_wavelengths": 2.31, "electronic_permittivity": 5.33, "refractive_index_at_589_nm": 2.43, "refractive_index_at_589_nm_by_polarisation": {"nearly perpendicular to the bc plane": 2.41, "along b": 2.43, "at 10° from c": 2.46}, "birefringence_at_long_wavelengths": 0.043, "birefringence_at_589_nm": 0.057, "abbe_number": 14, "onset_of_direct_absorption_at_1_per_μm_eV": 3.24, "onset_above_band_gap_eV": 0.22, "onset_of_direct_absorption_at_10_per_μm_eV": 3.77, "direct_absorption_at_589_nm_per_μm": 0, "efficiency_of_an_ideal_solar_cell_0.5_μm_thick_by_direct_absorption_percent": 2.6}, "structure": {"cell": {"a": 12.038, "b": 13.011, "c": 5.684, "beta": 98.77}, "sites": [["Sr", "4e", 0, 0.1294, 0.25], ["P", "8f", 0.2073, 0.4231, 0.2268], ["S", "8f", 0.1234, 0.0848, 0.7458], ["S", "8f", 0.1276, 0.3043, 0.0727], ["S", "8f", 0.1492, 0.4353, 0.5586]], "relaxed_in": "r²SCAN+rVV10", "starting_structure": "a calculated one from the Alexandria database"}, "ground_state": {"method": "r²SCAN+rVV10", "program": "dft", "energy_above_hull_meV_per_atom": 95, "magnetic_order": "none"}, "notes_on_the_results": {"notes": ["Every transition is moved up by 0.69 eV, which makes the least direct gap 3.11 eV, as in HSE06. The band gap in HSE06 is 3.02 eV, and without phonons nothing is absorbed between the two.", "The transition across r²SCAN+rVV10's least direct gap, at the zone-boundary point k = (0, 1, 0), is weak: its Kane energy 2|p|²/m is 0.15 eV, as a mean over polarisations. The first transition at that point whose mean Kane energy is 1 eV or more lies 1.04 eV higher.", "Some polarisation reaches 1 per μm at 3.13 eV, and at 3.42 eV all of them do, a spread of 0.29 eV. The first polarisation lies at 19° from a and the last along b, 90° apart.", "Up to 10 eV, the mean ε₂, smoothed by 0.1 eV, has peaks of 7.1 at 5.2 eV, 6.7 at 7.4 eV and 6.3 at 8.6 eV.", "Sunlight (AM1.5G) offers 1.8 mA/cm² above the band gap of 3.02 eV, of which a film 500 nm thick on a mirror, with no reflection at its front, absorbs 1.0 by direct transitions. With only the radiative loss of a perfect absorber with that gap, a film's efficiency would be 2.6%."]}, "run_times": {"this_property": ["HSE06 single point with band energies (18 atoms, 24 k-points, bands at 4 k-points): 19 s on 16 vCPUs (AMD EPYC).", "r²SCAN+rVV10 single point with independent-particle optics (18 atoms, 40 k-points, 20-point k-mesh for the optics, 147 bands, k·p interpolation between the k-points): 42 s on 4 vCPUs (AMD EPYC).", "r²SCAN+rVV10 single point with independent-particle optics (18 atoms, 40 k-points, 1 k-point for the optics, 42 empty bands): 25 s on 4 vCPUs (AMD EPYC).", "Together these used 9.5 vCPU-minutes."]}}